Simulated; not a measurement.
{"formula": "C16H15N3S2", "space_group": "P-1", "property": "refractive index and optical absorption", "method": {"name": "r²SCAN+rVV10 by independent particles, moved to HSE06's gap, without excitons, local fields, phonons or spin–orbit coupling", "program": "dft", "known_error": "In our tests on three crystals of molecules or rare-gas atoms the refractive index was 6 to 9% too high, partly because their relaxed cells are denser than the measured ones."}, "notes": ["Local fields, which are strong in a molecule or a molecular ion, would lower the index most along its bonds, and can halve the birefringence.", "The onsets rest on HSE06's gap, which is too narrow in such crystals, and leave out excitons, which lower a real edge and so take back much of that error, or reverse it. In our two tests, that gap lay 0.3 and 0.4 eV above the measured edge of absorption.", "Coordinates of k are in the reciprocal axes of the conventional cell.", "The remaining notes are on the crystal's structure and ground state.", "In a crystal of molecules, the gap in r²SCAN+rVV10 was typically 35 to 45% narrower than by G₀W₀ in our tests."], "values": {"refractive_index_at_long_wavelengths": 2.04, "electronic_permittivity": 4.16, "refractive_index_at_589_nm": 2.31, "refractive_index_at_589_nm_by_polarisation": {"at 53° from a": 1.71, "at 30° from b": 2.04, "at 39° from a": 2.98}, "birefringence_at_long_wavelengths": 0.754, "birefringence_at_589_nm": 1.276, "abbe_number": null, "onset_of_direct_absorption_at_1_per_μm_eV": 2.75, "onset_above_band_gap_eV": 0.03, "onset_of_direct_absorption_at_10_per_μm_eV": 2.75, "direct_absorption_at_589_nm_per_μm": 0, "efficiency_of_an_ideal_solar_cell_0.5_μm_thick_by_direct_absorption_percent": 7.9}, "structure": {"cell": {"a": 5.263, "b": 10.16, "c": 14.437, "alpha": 75.03, "beta": 83.38, "gamma": 77.45}, "sites": [["C", "2i", -0.0045, 0.1452, 0.3945], ["C", "2i", 0.0285, 0.1175, 0.8515], ["C", "2i", 0.0411, 0.2686, 0.513], ["C", "2i", 0.1291, 0.1586, 0.4677], ["C", "2i", 0.1832, 0.6341, 0.5195], ["C", "2i", 0.1695, 0.2852, 0.5916], ["C", "2i", 0.2279, 0.7576, 0.6363], ["C", "2i", 0.2374, 0.4399, 0.1937], ["C", "2i", 0.3155, 0.6466, 0.5935], ["C", "2i", 0.2947, 0.3084, 0.1759], ["C", "2i", 0.3142, 0.6336, 0.9104], ["C", "2i", 0.3976, 0.8738, 0.8937], ["C", "2i", 0.3912, 0.2054, 0.6295], ["C", "2i", 0.3865, 0.505, 0.8887], ["C", "2i", 0.4756, 0.7305, 0.8772], ["C", "2i", 0.4944, 0.7643, 0.2956], ["H", "2i", 0.0632, 0.0582, 0.3614], ["H", "2i", 0.0591, 0.4723, 0.235], ["H", "2i", 0.0765, 0.3729, 0.6218], ["H", "2i", 0.135, 0.6591, 0.953], ["H", "2i", 0.1634, 0.2367, 0.2035], ["H", "2i", 0.2537, 0.5487, 0.4851], ["H", "2i", 0.2647, 0.7065, 0.1763], ["H", "2i", 0.3008, 0.0815, 0.4916], ["H", "2i", 0.2645, 0.4274, 0.9129], ["H", "2i", 0.3342, 0.7689, 0.6928], ["H", "2i", 0.321, 0.8728, 0.9675], ["H", "2i", 0.4125, 0.3274, 0.7309], ["H", "2i", 0.4898, 0.5713, 0.6174], ["H", "2i", 0.4422, 0.0699, 0.1241], ["H", "2i", 0.4945, 0.116, 0.6034], ["N", "2i", 0.1827, 0.8024, 0.1928], ["N", "2i", 0.2821, 0.8435, 0.2607], ["N", "2i", 0.3934, 0.5321, 0.1628], ["S", "2i", 0.1346, 0.9614, 0.8151], ["S", "2i", 0.169, 0.1651, 0.9317]], "relaxed_in": "r²SCAN+rVV10", "starting_structure": "a measured one from the Crystallography Open Database"}, "ground_state": {"method": "r²SCAN+rVV10", "program": "dft", "energy_above_hull_meV_per_atom": 234, "magnetic_order": "none"}, "notes_on_the_results": {"notes": ["Every transition is moved up by 0.62 eV, which makes the least direct gap 2.75 eV, as in HSE06. The band gap in HSE06 is 2.72 eV, and without phonons nothing is absorbed between the two.", "The transition across r²SCAN+rVV10's least direct gap, at the zone-boundary point k = (0.5, 0.5, 0), is allowed: its Kane energy 2|p|²/m is 2.52 eV, as a mean over polarisations.", "Some polarisation reaches 1 per μm at 2.75 eV, and each has done so by 3.37 eV. But they don't all reach it at once until 3.77 eV.", "Up to 10 eV, the mean ε₂, smoothed by 0.1 eV, has peaks of 11 at 3.0 eV, 1.6 at 4.9 eV, 4.6 at 6.0 eV and 1.5 at 7.2 eV.", "The mean index rises by 0.4802 from 656 to 486 nm, for an Abbe number of 2.7, which doesn't count, since the crystal absorbs at or near those wavelengths.", "Sunlight (AM1.5G) offers 3.8 mA/cm² above the band gap of 2.72 eV, of which a film 500 nm thick on a mirror, with no reflection at its front, absorbs 3.6. With only the radiative loss of a perfect absorber with that gap, a film's efficiency would be 7.9%."]}, "run_times": {"this_property": ["HSE06 single point with band energies (72 atoms, 12 k-points, bands at 4 k-points): 59 s on 32 vCPUs (Intel Xeon).", "r²SCAN+rVV10 single point with independent-particle optics (72 atoms, 30 k-points, 281 bands, k·p interpolation between the k-points): 71 s on 16 vCPUs (Intel Xeon).", "r²SCAN+rVV10 single point with independent-particle optics (72 atoms, 30 k-points, 1 k-point for the optics, 94 empty bands): 58 s on 16 vCPUs (Intel Xeon).", "Together these used 66 vCPU-minutes."]}}